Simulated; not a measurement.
{"formula": "Na4V2(PO4)3", "space_group": "Cc", "property": "band gap", "method": {"name": "HSE06, without phonons or spin–orbit coupling", "program": "dft", "known_error": "In our tests on seven magnetic oxides of Ti or V, HSE06's gap was 0.9 to 2.2 eV wider than the measured one."}, "notes": ["HSE06 can hold up moments and open a false gap in a compound that is really a metal, as many with one d electron or a mixed valence are.", "Coordinates of k are in the reciprocal axes of the conventional cell.", "The remaining notes are on the crystal's structure and ground state.", "The crystal's structure is within 0.1 Å of space group R-3c.", "r²SCAN+U can choose the wrong magnetic order, or give one to a crystal that really has none.", "With a U, an order of the d orbitals can distort a crystal far more than it really does."], "caution": "The crystal's structure or ground state is in some doubt; see the notes after the results.", "values": {"band_gap_eV": 0.08, "gap_type": "direct", "valence_top_at": "zone-boundary point k = (1, 0, 0)", "conduction_bottom_at": "zone-boundary point k = (1, 0, 0)", "least_direct_gap_eV": 0.08, "sizes_of_the_largest_moments_within_atomic_spheres_μB": {"V": 1.92}}, "structure": {"cell": {"a": 15.05, "b": 8.949, "c": 8.76, "beta": 123.51}, "sites": [["Na", "4a", 0, 0.0678, 0], ["Na", "4a", 0.0679, 0.2503, 0.387], ["Na", "4a", 0.1373, 0.4303, 0.7745], ["Na", "4a", 0.3165, 0.1124, 0.6367], ["V", "4a", 0.2143, 0.2505, 0.2421], ["V", "4a", 0.4223, 0.2499, 0.0335], ["P", "4a", 0.1692, 0.1005, 0.8385], ["P", "4a", 0.3185, 0.4524, 0.6387], ["P", "4a", 0.467, 0.1018, 0.4358], ["O", "4a", 0.0582, 0.3286, 0.1174], ["O", "4a", 0.079, 0.1714, 0.6571], ["O", "4a", 0.1589, 0.0717, 0.3193], ["O", "4a", 0.1613, 0.1399, 0.0006], ["O", "4a", 0.2364, 0.3535, 0.4772], ["O", "4a", 0.2553, 0.4508, 0.1907], ["O", "4a", 0.2736, 0.1571, 0.869], ["O", "4a", 0.363, 0.1603, 0.4066], ["O", "4a", 0.3839, 0.4508, 0.0911], ["O", "4a", 0.3995, 0.3509, 0.799], ["O", "4a", 0.4751, 0.1422, 0.2742], ["O", "4a", 0.4766, 0.0702, 0.9546]], "relaxed_in": "r²SCAN+U (U = 1 eV on V)", "starting_structure": "a calculated one from the Materials Cloud three-dimensional crystals database, as copied in the data set Massive Atomic Diversity"}, "ground_state": {"method": "r²SCAN+U", "program": "dft", "energy_above_hull_meV_per_atom": 0, "band_gap_eV": 0.0, "magnetic_order": "ferromagnetic"}, "notes_on_the_results": {"notes": ["Both edges belong to the majority spin.", "The conduction bands are as low at a point near k = (1, 0.16, 0), to within 0.01 eV.", "The remaining notes are on the crystal's structure and ground state.", "The crystal's relaxation began in space group R-3c with 42 atoms in the primitive cell, and didn't keep that symmetry.", "The ground state's Fermi level lies about 0.2 eV above a gap of about 0.4 eV, with 2 electrons between them for every 42 atoms, and about 0.1 eV below a gap of about 2.4 eV, with 2 holes between them for every 42 atoms. A functional without exact exchange, or a high symmetry, can spread out a carrier that the real crystal traps.", "The crystal comes out as a metal with its U, which suits insulators: a U favours moments, and an order of charges or orbitals that would open a gap can be missed."]}, "run_times": {"this_property": ["HSE06 single point with band energies, 4 runs (42 atoms, 3×3×3 k-mesh, spin-polarised): from 2.8 min (bands at 8 k-points) to 5.9 min (bands at 5 k-points) on 32 vCPUs, summing to 19 min.", "PBEsol+U single point, 2 runs (42 atoms, 6 k-points, spin-polarised): 40 to 53 s each on 4 vCPUs (Intel Xeon).", "PBEsol+U search for the lowest filling of the orbitals (42 atoms, 6 k-points, spin-polarised, light settings): 11 min on 4 vCPUs (Intel Xeon).", "Together these used 11 vCPU-hours."]}}